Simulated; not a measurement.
{"formula": "TiCo2", "space_group": "Fd-3m", "property": "dilute substitutional solute", "of": {"solute": "Mn"}, "method": {"name": "r²SCAN supercell, relaxed in a fixed cell and corrected for its strain", "program": "dft", "known_error": "In pure non-magnetic metals, plain r²SCAN missed 22 measured heats of solution by 0.13 eV on average and up to 0.5, 32 changes of volume by 0.6 Å³ and up to 3.8, with transition metals' the worst, and 18 bindings with a vacancy by 0.07 eV and up to 0.2, and all three heats at saturation were 0.3 to 0.7 eV too high; no compound was checked; no magnet was checked in this functional."}, "notes": ["The remaining notes are on the crystal's structure and ground state.", "r²SCAN puts the magnetic metals Cr, Fe and Co too low in energy beside many of their compounds, so one that has been made can seem unstable, most of all where that element is among its competing phases.", "r²SCAN can give a metal moments that are too large, or that the real one lacks, and can choose the wrong order."], "structure": {"origin_choice": 2, "cell": {"a": 6.688}, "sites": [["Ti", "8a", 0.125, 0.125, 0.125], ["Co", "16d", 0.5, 0.5, 0.5]], "relaxed_in": "r²SCAN", "starting_structure": "a measured one from the Crystallography Open Database"}, "values": {"replaces": "Ti", "heat_of_solution_from_its_element_eV": -0.85, "chemical_potential_of_the_replaced_atom_for_that_heat_from_its_element_eV": -0.82, "heat_of_solution_at_saturation_eV": -0.04, "change_of_volume_Å3_per_solute_atom": -1.4, "solute_moment_μB": 3.7}, "ground_state": {"method": "r²SCAN", "program": "dft", "energy_above_hull_meV_per_atom": 48, "magnetic_order": "ferrimagnetic"}, "notes_on_the_results": {"notes": ["One atom of Mn took the place of one of Ti or Co in a ferrimagnetic supercell of 48 atoms that repeats every 9.5 Å, and the atoms were relaxed in the fixed cell. Each of two unlike sites was calculated.", "Its heat of solution on Ti is −0.85 eV, counted from antiferromagnetic δ-Mn (space group Im-3m, lower in r²SCAN than its usual form), so dissolving it gives off heat. By these energies the host lies above a mixture of other phases, and so can't grow in equilibrium. The conditions that those would set stand in for its growth, with a chemical potential, counted from the element at 0 K, of −0.82 eV for Ti. The heat would be −0.11 eV on Co. At saturation the heat on Ti is −0.04 eV, with chemical potentials, counted from the elements at 0 K, of −0.81 eV for Mn and −0.82 eV for Ti, in equilibrium with solid TiCo from the Materials Project and solid Ti₃MnCo₄ from Alexandria. That heat depends on how stable solid Ti₃MnCo₄ really is, for which only a predicted structure was used. With little or no cost even then, it may dissolve far beyond the dilute limit, or form a compound that isn't listed. The host lies 48 meV per atom above its competing phases of other formulas, and is taken as level with them for the chemical potentials, which is a convention: setting them by the host and some of those phases could move a heat by many times that much.", "With the Mn on Ti, relaxing moves the nearest atoms: 12 Co by 0.01 Å outwards; 4 Ti by 0.08 Å inwards. The Mn stays on the site, and as nearest neighbours has 12 Co at 2.78 Å and 4 Ti at 2.81 Å. By the cell's stress and the host's bulk modulus, each atom of Mn would shrink the crystal by 1.4 Å³, or 11% of a mean atom's volume. The Mn has a moment of 3.74 μB, along the host's. It changes the crystal's net moment by +5.05 μB.", "On Co the Mn would change the volume by +2.5 Å³, has a moment of 2.70 μB along the host's, and has 6 Co at 2.38 Å and 6 Ti at 2.78 Å.", "No site between the atoms was calculated. Each cell was relaxed again after the Mn had been pushed 0.3 Å off its place, so that no symmetry could hold it. That gained no more than 0.02 eV. A lower form may still have been missed. Zero-point motion and the entropy of vibrations are left out."]}, "run_times": {"this_property": ["Choice of a supercell: 3 s on 16 vCPUs (Intel Xeon).", "r²SCAN single point, 3 runs (6 atoms, 12×12×12 k-mesh, spin-polarised): 12 to 15 s each on 4 vCPUs (AMD EPYC), summing to 40 s.", "r²SCAN single point, 6 runs (48 atoms, spin-polarised): from 21 s (3×3×3 k-mesh) to 98 s (6×6×6 k-mesh) on 16 vCPUs (AMD EPYC), summing to 5.0 min.", "r²SCAN relaxation in a fixed cell, 6 runs (48 atoms, 3×3×3 k-mesh, spin-polarised): from 24 s (4 steps) to 2.2 min (5 steps) on 16 vCPUs (AMD EPYC), summing to 6.2 min.", "Together these used 3.1 vCPU-hours.", "Its runs, timed or not, include those on the perfect crystal, but not any shared ones behind its elements' energies and its competing phases."]}}